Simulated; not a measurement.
{"formula": "Ca2MgAu6", "space_group": "P-3m1", "property": "band gap", "method": {"name": "HSE06, without phonons or spin–orbit coupling", "program": "dft", "known_error": "In our tests HSE06 closed several narrow gaps, of up to 0.3 eV, and an optical one of 0.75 eV. A zero can also be false where the real crystal has a lower symmetry."}, "structure": {"cell": {"a": 5.904, "c": 6.179}, "sites": [["Ca", "2d", "1/3", "2/3", 0.1469], ["Mg", "1a", 0, 0, 0], ["Au", "6i", 0.1748, 0.8252, 0.6825]], "relaxed_in": "r²SCAN", "starting_structure": "a calculated one from the Alexandria database"}, "values": {"band_gap_eV": 0.0, "band_gap_with_spin_orbit_eV": null}, "ground_state": {"method": "r²SCAN", "program": "dft", "energy_above_hull_meV_per_atom": 69, "band_gap_eV": 0.0, "band_gap_with_spin_orbit_eV": 0.0, "magnetic_order": "none"}, "notes_on_the_results": {"notes": ["HSE06 with spin–orbit coupling wasn't run, since so plain a metal would have no gap with it either."]}, "run_times": {"this_property": ["HSE06 single point with band energies (9 atoms, 5×5×5 k-mesh, bands at 12 k-points): 43 s on 16 vCPUs (AMD EPYC)."]}}